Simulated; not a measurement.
{"formula": "ZrTi3Se6", "space_group": "R-3", "property": "altermagnetism and spin splitting", "method": {"name": "r²SCAN", "program": "dft", "known_error": "Its classing of a given order agreed with a second analysis for all 137 antiferromagnets in our tests, so it is as sure as the calculated order and structure."}, "notes": ["The remaining notes are on the crystal's structure and ground state.", "Without a U, r²SCAN can turn an insulating sulfide or selenide with moments into a metal, as r²SCAN did GaV₄S₈ in our tests, though most such metals had no gap in HSE06 either.", "r²SCAN can give a metal moments that are too large, or that the real one lacks, and can choose the wrong order."], "caution": "The crystal's structure or ground state is in some doubt; see the notes after the results.", "structure": {"cell": {"a": 6.36, "c": 18.746}, "sites": [["Zr", "3a", 0, 0, 0], ["Ti", "3b", 0, 0, 0.5], ["Ti", "6c", 0, 0, 0.1637], ["Se", "18f", 0.0019, 0.3405, 0.9145]], "relaxed_in": "r²SCAN", "starting_structure": "a calculated one from the Open Quantum Materials Database"}, "values": {"is_altermagnet": false, "largest_spin_moment_within_a_sphere_μB": 0.84}, "ground_state": {"method": "r²SCAN", "program": "dft", "energy_above_hull_meV_per_atom": 35, "magnetic_order": "antiferromagnetic", "kind_of_order_is_decided_in_this_method": false}, "notes_on_the_results": {"notes": ["In the calculated order, spins are opposed in 1/3 of the Ti1–Ti2 pairs at 3.67 Å and in 2/3 of the Ti2–Ti2 pairs at 3.67 Å. An element's sites are numbered as they come in the structure. The real crystal's pattern can be another.", "It isn't an altermagnet, since a translation takes one spin's atoms to the other's, which makes the two spins' bands the same at every k-point. None of the orders that were searched is one.", "The remaining notes are on the crystal's structure and ground state.", "The magnetic order is undecided, since the lowest states are too close to rank with confidence.", "In its magnetic order, a distortion shifts atoms by up to 0.04 Å, which is averaged out in the structure that is given."]}}